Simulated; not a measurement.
{"formula": "Tl2U3TaO12", "space_group": "P-1", "property": "Bader charges", "method": {"name": "r²SCAN+U (U = 1 eV on uranium), with Bader's analysis of the density", "program": "our DFT code", "known_error": "In our tests on over 100 crystals, our DFT code's and VASP's mean charges of an element differed by 0.01 e in the median, and by about 0.3 e at most, in perchlorates, where our DFT code's match a calculation with all the electrons."}, "notes": ["Sites are numbered by element in the order of the structure's list, and are given only where an element's atoms differ by 0.05 e or more.", "A Bader charge is not an oxidation state: in a salt it's usually smaller, and in an alloy it also counts how the atoms share the space.", "Our own script averages the atoms' charges, and gives any maximum of the density on a bond between two like atoms of a non-metal or metalloid to those atoms.", "The values leave out spin–orbit coupling.", "The remaining notes are on the crystal's structure and ground state.", "The ground state's moments on uranium are the spins alone, without the orbital moments that spin–orbit coupling brings. The real moments on uranium, and their order, may be quite different, or they may vanish.", "An order of f orbitals can distort a crystal far more here than it really does.", "In our tests on UO₂, CeO₂ and CeF₃, the gap in r²SCAN+U was about 1 to 3 eV too narrow (against the measured gaps in Chen and Kaltsoyannis, J. Phys. Chem. C 126, 11426, 2022; Lukens et al., Chemical Science, 2023; and Itoh et al., Journal of Luminescence, 2009).", "With spin–orbit coupling a gap in r²SCAN+U is usually too narrow, so it needn't be nearer the real one than the gap without.", "r²SCAN+U can choose the wrong magnetic order, or give one to a crystal that really has none."], "caution": "The crystal's structure or ground state is in some doubt; see the notes after the results.", "structure": {"cell": {"a": 7.698, "b": 7.701, "c": 7.716, "alpha": 62.29, "beta": 61.79, "gamma": 61.74}, "sites": [["Tl", "2i", 0.0306, 0.3169, 0.3019], ["U", "1a", 0, 0, 0], ["U", "1e", 0.5, 0.5, 0], ["U", "1f", 0.5, 0, 0.5], ["Ta", "1d", 0.5, 0, 0], ["O", "2i", 0.1825, 0.6786, 0.0589], ["O", "2i", 0.1945, 0.0614, 0.668], ["O", "2i", 0.1997, 0.0597, 0.0641], ["O", "2i", 0.4287, 0.3201, 0.3055], ["O", "2i", 0.4352, 0.2971, 0.9503], ["O", "2i", 0.4398, 0.9499, 0.2964]], "relaxed_in": "r²SCAN+U (U = 1 eV on uranium)", "starting_structure": "a calculated one from the Alexandria database"}, "values": {"mean_charges_e": {"Tl": 0.84, "U": 3.02, "Ta": 3.06, "O": -1.15}, "charges_of_unlike_sites_e": {"U1": 2.91, "U2": 3.07, "U3": 3.07, "O1": -1.14, "O2": -1.12, "O3": -1.21, "O4": -1.1, "O5": -1.16, "O6": -1.16}, "mean_basin_volumes_Å3": {"Tl": 36.8, "U": 14.8, "Ta": 9.0, "O": 16.4}}, "ground_state": {"method": "r²SCAN+U", "program": "our DFT code", "energy_above_hull_meV_per_atom": 52, "magnetic_order": "ferromagnetic", "kind_of_order_is_decided_in_this_method": false}, "notes_on_the_results": {"notes": ["The basins leave out 4% of the cell, where the density is under 0.001 electrons per bohr³.", "The remaining notes are on the crystal's structure and ground state.", "The crystal's relaxation moved far from the starting structure.", "The crystal's relaxation began in space group R-3m with 18 atoms in the primitive cell, and didn't keep that symmetry.", "The magnetic order is undecided, since the lowest states are too close to rank with confidence. The spins lie 7.7 Å or more apart and hardly couple, so they would be paramagnetic at all but the lowest temperatures."]}, "run_times": {"this_property": ["Our DFT code, r²SCAN+U single point with Bader charges (18 atoms, 144 k-points, spin-polarised): 3.1 min on 16 vCPUs (Intel Xeon)."]}}